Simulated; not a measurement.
{"material": "amorphous Ti₀.₆Sn₀.₄O₂ on GaN", "family": "amorphous insulators on GaN and silicon carbide", "design": {"channel": "GaN", "host": "Ti", "guest": "Sn", "share": 0.4, "nitrogen": 0}, "what": "one periodic stack of partly crystallised Ti₀.₆Sn₀.₄O₂ and GaN(0001), with two interfaces", "formula": "Ga120Sn15Ti22H18N120O83", "method": "Quenched from the melt with the learned potential PET-MAD, and partly relaxed in r²SCAN with the channel's inner planes held. The barriers use this stack's line-up, HSE06 edges for the channel, and dielectric-dependent PBE0 edges for the vibrating glass. The channel is two mirrored halves, whose backs are capped with hydrogen and face each other across a gap.", "check_against_measurements": {"summary": "Barriers for holes were compared with 18 photoemission values from three groups, mostly of simple oxides on GaN. A change of insulator within one group's values was 0.63 eV off, against 1.03 eV for predicting no change, but among the metal oxides alone it was hardly better than predicting no change. Barriers for electrons failed the same check (1.6 eV off, no better than no change), and oxynitrides, the interface's own dipole and the other properties are unchecked.", "properties": {"barrier for holes": {"bar": "missed, with an error in a change of 0.63 eV, where 0.5 was allowed and predicting no change gives 1.03", "least_change_taken_as_resolved": "0.65 eV"}}, "failed": {"barrier for electrons": "an error in a change of 1.63 eV, against a bar of 0.50 and 1.60 for predicting no change"}}, "known_limit": "Against 12 measured cases on GaN and SiC, ten of this method's conduction edges were within about 0.8 eV, as often high as low. MgO's was about 3 eV too low, and that of an oxide of Al and Ti 1.5 eV too high. So a change in the barrier for electrons between insulators was no better than predicting none.", "caveats": ["By our own rule, a cell is partly crystallised if its cations' strongest Bragg peak is over half a perfect crystal's. Glassy ones have 0.15 to 0.4 of it, and some lie between.", "The hybrid's gaps of these glasses can miss those of real films by about 2 eV either way. Silica's is 9.9 eV against a measured 8.9 (Afanas'ev and Stesmans, 2000), and MgO's barriers on GaN are 2.3 eV for holes and 0.1 for electrons, against a measured 1.2 and 2.8 (Supardan and colleagues, 2019)."], "against_photoemission": "This very pair wasn't compared. In the check's TiO₂ on GaN, the insulator's conduction edge over the channel's valence edge is 0.53 eV above one group's measured value, and the barrier for holes is 0.34 eV above one group's measured value. This design may miss by another amount.", "quench_ps": 14.4, "partly_crystallised": true, "strongest_bragg_peak_of_the_cations": 0.524, "barriers_ev": {"electrons": 0.678, "holes": 0.842}, "r2scan_gap_at_one_k_point_ev": 2.24, "largest_force_left_ev_angstrom": 0.093, "structure_from_learned_potential": {"lattice_angstrom": [[9.567, 5.524, 0.0], [-9.567, 5.524, 0.0], [0.0, 0.0, 46.452]], "sites_fractional": [["Ga", 0.9953, 0.5005, 0.6042], ["Ga", 0.1622, 0.8293, 0.6041], ["Ga", 0.9926, 0.9979, 0.6044], ["Ga", 0.1632, 0.3301, 0.6035], ["Ga", 0.3266, 0.6625, 0.6042], ["Ga", 0.3245, 0.1617, 0.6048], ["Ga", 0.4952, 0.5, 0.603], ["Ga", 0.6647, 0.8301, 0.6044], ["Ga", 0.494, 0.0004, 0.6031], ["Ga", 0.6657, 0.332, 0.6042], ["Ga", 0.8257, 0.6615, 0.6038], ["Ga", 0.8244, 0.1603, 0.6042], ["N", 0.1629, 0.6646, 0.5897], ["N", 0.3261, 0.9975, 0.5897], ["N", 0.1611, 0.1633, 0.5899], ["N", 0.3277, 0.4975, 0.5894], ["N", 0.4958, 0.8314, 0.5919], ["N", 0.4948, 0.3297, 0.592], ["N", 0.6622, 0.6643, 0.5892], ["N", 0.8276, 0.9972, 0.5895], ["N", 0.6617, 0.1649, 0.5894], ["N", 0.8293, 0.4981, 0.5894], ["N", 0.9947, 0.8301, 0.5915], ["N", 0.9942, 0.3303, 0.5919], ["Ga", 0.1663, 0.6665, 0.5481], ["Ga", 0.3323, 0.9998, 0.5481], ["Ga", 0.166, 0.166, 0.5482], ["Ga", 0.3326, 0.4999, 0.5479], ["Ga", 0.4998, 0.833, 0.5488], ["Ga", 0.4994, 0.3325, 0.5488], ["Ga", 0.6665, 0.6667, 0.5478], ["Ga", 0.8327, 0.9997, 0.5481], ["Ga", 0.6664, 0.1667, 0.548], ["Ga", 0.8329, 0.4998, 0.548], ["Ga", 0.9994, 0.833, 0.5488], ["Ga", 0.9992, 0.333, 0.5488], ["N", 0.0, 0.5, 0.5343], ["N", 0.1667, 0.8333, 0.5343], ["N", 0.0, 0.0, 0.5343], ["N", 0.1667, 0.3333, 0.5343], ["N", 0.3333, 0.6667, 0.5343], ["N", 0.3333, 0.1667, 0.5343], ["N", 0.5, 0.5, 0.5343], ["N", 0.6667, 0.8333, 0.5343], ["N", 0.5, 0.0, 0.5343], ["N", 0.6667, 0.3333, 0.5343], ["N", 0.8333, 0.6667, 0.5343], ["N", 0.8333, 0.1667, 0.5343], ["Ga", 0.0, 0.5, 0.4922], ["Ga", 0.1667, 0.8333, 0.4922], ["Ga", 0.0, 0.0, 0.4922], ["Ga", 0.1667, 0.3333, 0.4922], ["Ga", 0.3333, 0.6667, 0.4922], ["Ga", 0.3333, 0.1667, 0.4922], ["Ga", 0.5, 0.5, 0.4922], ["Ga", 0.6667, 0.8333, 0.4922], ["Ga", 0.5, 0.0, 0.4922], ["Ga", 0.6667, 0.3333, 0.4922], ["Ga", 0.8333, 0.6667, 0.4922], ["Ga", 0.8333, 0.1667, 0.4922], ["N", 0.1667, 0.6667, 0.4784], ["N", 0.3333, 1.0, 0.4784], ["N", 0.1667, 0.1667, 0.4784], ["N", 0.3333, 0.5, 0.4784], ["N", 0.5, 0.8333, 0.4784], ["N", 0.5, 0.3333, 0.4784], ["N", 0.6667, 0.6667, 0.4784], ["N", 0.8333, 1.0, 0.4784], ["N", 0.6667, 0.1667, 0.4784], ["N", 0.8333, 0.5, 0.4784], ["N", 0.0, 0.8333, 0.4784], ["N", 1.0, 0.3333, 0.4784], ["Ga", 0.1667, 0.6667, 0.4363], ["Ga", 0.3333, 1.0, 0.4363], ["Ga", 0.1667, 0.1667, 0.4363], ["Ga", 0.3333, 0.5, 0.4363], ["Ga", 0.5, 0.8333, 0.4363], ["Ga", 0.5, 0.3333, 0.4363], ["Ga", 0.6667, 0.6667, 0.4363], ["Ga", 0.8333, 1.0, 0.4363], ["Ga", 0.6667, 0.1667, 0.4363], ["Ga", 0.8333, 0.5, 0.4363], ["Ga", 0.0, 0.8333, 0.4363], ["Ga", 1.0, 0.3333, 0.4363], ["N", 0.0, 0.5, 0.4225], ["N", 0.1667, 0.8333, 0.4225], ["N", 0.0, 0.0, 0.4225], ["N", 0.1667, 0.3333, 0.4225], ["N", 0.3333, 0.6667, 0.4225], ["N", 0.3333, 0.1667, 0.4225], ["N", 0.5, 0.5, 0.4225], ["N", 0.6667, 0.8333, 0.4225], ["N", 0.5, 0.0, 0.4225], ["N", 0.6667, 0.3333, 0.4225], ["N", 0.8333, 0.6667, 0.4225], ["N", 0.8333, 0.1667, 0.4225], ["Ga", 0.0, 0.5, 0.3804], ["Ga", 0.1667, 0.8333, 0.3804], ["Ga", 0.0, 0.0, 0.3804], ["Ga", 0.1667, 0.3333, 0.3804], ["Ga", 0.3333, 0.6667, 0.3804], ["Ga", 0.3333, 0.1667, 0.3804], ["Ga", 0.5, 0.5, 0.3804], ["Ga", 0.6667, 0.8333, 0.3804], ["Ga", 0.5, 0.0, 0.3804], ["Ga", 0.6667, 0.3333, 0.3804], ["Ga", 0.8333, 0.6667, 0.3804], ["Ga", 0.8333, 0.1667, 0.3804], ["N", 0.1667, 0.6667, 0.3666], ["N", 0.3333, 1.0, 0.3666], ["N", 0.1667, 0.1667, 0.3666], ["N", 0.3333, 0.5, 0.3666], ["N", 0.5, 0.8333, 0.3666], ["N", 0.5, 0.3333, 0.3666], ["N", 0.6667, 0.6667, 0.3666], ["N", 0.8333, 1.0, 0.3666], ["N", 0.6667, 0.1667, 0.3666], ["N", 0.8333, 0.5, 0.3666], ["N", 0.0, 0.8333, 0.3666], ["N", 1.0, 0.3333, 0.3666], ["H", 0.3333, 1.0, 0.3446], ["H", 0.1667, 0.1667, 0.3446], ["H", 0.3333, 0.5, 0.3446], ["H", 0.5, 0.8333, 0.3446], ["H", 0.6667, 0.6667, 0.3446], ["H", 0.6667, 0.1667, 0.3446], ["H", 0.8333, 0.5, 0.3446], ["H", 0.0, 0.8333, 0.3446], ["H", 1.0, 0.3333, 0.3446], ["Ga", 0.003, 0.5013, 0.9996], ["Ga", 0.1695, 0.8368, 0.001], ["Ga", 0.006, 0.0029, 0.0004], ["Ga", 0.1711, 0.3363, 0.9999], ["Ga", 0.3381, 0.6707, 0.9995], ["Ga", 0.3376, 0.1708, 0.001], ["Ga", 0.5013, 0.5045, 1.0], ["Ga", 0.6718, 0.837, 0.0022], ["Ga", 0.5029, 0.001, 0.0017], ["Ga", 0.6736, 0.3344, 0.0006], ["Ga", 0.8342, 0.6656, 0.9963], ["Ga", 0.8383, 0.17, 0.0009], ["N", 0.1703, 0.6694, 0.0132], ["N", 0.3352, 0.003, 0.0145], ["N", 0.1716, 0.1707, 0.0146], ["N", 0.3347, 0.5034, 0.0139], ["N", 0.503, 0.8353, 0.0148], ["N", 0.506, 0.3386, 0.0132], ["N", 0.6714, 0.6667, 0.0133], ["N", 0.8397, 0.0036, 0.0141], ["N", 0.67, 0.1662, 0.0147], ["N", 0.8369, 0.5037, 0.0134], ["N", 0.9987, 0.8314, 0.0128], ["N", 0.006, 0.3377, 0.0142], ["Ga", 0.1672, 0.6666, 0.0555], ["Ga", 0.3334, 0.0004, 0.0563], ["Ga", 0.1673, 0.1674, 0.0561], ["Ga", 0.3333, 0.5004, 0.0558], ["Ga", 0.5, 0.8333, 0.0563], ["Ga", 0.5011, 0.3343, 0.0556], ["Ga", 0.668, 0.666, 0.0554], ["Ga", 0.8346, 0.0009, 0.056], ["Ga", 0.6673, 0.1666, 0.0563], ["Ga", 0.8341, 0.5012, 0.0554], ["Ga", 0.9988, 0.8323, 0.0553], ["Ga", 0.0013, 0.3344, 0.0559], ["N", 0.0, 0.5, 0.0697], ["N", 0.1667, 0.8333, 0.0697], ["N", 0.0, 0.0, 0.0697], ["N", 0.1667, 0.3333, 0.0697], ["N", 0.3333, 0.6667, 0.0697], ["N", 0.3333, 0.1667, 0.0697], ["N", 0.5, 0.5, 0.0697], ["N", 0.6667, 0.8333, 0.0697], ["N", 0.5, 0.0, 0.0697], ["N", 0.6667, 0.3333, 0.0697], ["N", 0.8333, 0.6667, 0.0697], ["N", 0.8333, 0.1667, 0.0697], ["Ga", 0.0, 0.5, 0.1118], ["Ga", 0.1667, 0.8333, 0.1118], ["Ga", 0.0, 0.0, 0.1118], ["Ga", 0.1667, 0.3333, 0.1118], ["Ga", 0.3333, 0.6667, 0.1118], ["Ga", 0.3333, 0.1667, 0.1118], ["Ga", 0.5, 0.5, 0.1118], ["Ga", 0.6667, 0.8333, 0.1118], ["Ga", 0.5, 0.0, 0.1118], ["Ga", 0.6667, 0.3333, 0.1118], ["Ga", 0.8333, 0.6667, 0.1118], ["Ga", 0.8333, 0.1667, 0.1118], ["N", 0.1667, 0.6667, 0.1256], ["N", 0.3333, 1.0, 0.1256], ["N", 0.1667, 0.1667, 0.1256], ["N", 0.3333, 0.5, 0.1256], ["N", 0.5, 0.8333, 0.1256], ["N", 0.5, 0.3333, 0.1256], ["N", 0.6667, 0.6667, 0.1256], ["N", 0.8333, 1.0, 0.1256], ["N", 0.6667, 0.1667, 0.1256], ["N", 0.8333, 0.5, 0.1256], ["N", 0.0, 0.8333, 0.1256], ["N", 1.0, 0.3333, 0.1256], ["Ga", 0.1667, 0.6667, 0.1677], ["Ga", 0.3333, 1.0, 0.1677], ["Ga", 0.1667, 0.1667, 0.1677], ["Ga", 0.3333, 0.5, 0.1677], ["Ga", 0.5, 0.8333, 0.1677], ["Ga", 0.5, 0.3333, 0.1677], ["Ga", 0.6667, 0.6667, 0.1677], ["Ga", 0.8333, 1.0, 0.1677], ["Ga", 0.6667, 0.1667, 0.1677], ["Ga", 0.8333, 0.5, 0.1677], ["Ga", 0.0, 0.8333, 0.1677], ["Ga", 1.0, 0.3333, 0.1677], ["N", 0.0, 0.5, 0.1815], ["N", 0.1667, 0.8333, 0.1815], ["N", 0.0, 0.0, 0.1815], ["N", 0.1667, 0.3333, 0.1815], ["N", 0.3333, 0.6667, 0.1815], ["N", 0.3333, 0.1667, 0.1815], ["N", 0.5, 0.5, 0.1815], ["N", 0.6667, 0.8333, 0.1815], ["N", 0.5, 0.0, 0.1815], ["N", 0.6667, 0.3333, 0.1815], ["N", 0.8333, 0.6667, 0.1815], ["N", 0.8333, 0.1667, 0.1815], ["Ga", 0.0, 0.5, 0.2236], ["Ga", 0.1667, 0.8333, 0.2236], ["Ga", 0.0, 0.0, 0.2236], ["Ga", 0.1667, 0.3333, 0.2236], ["Ga", 0.3333, 0.6667, 0.2236], ["Ga", 0.3333, 0.1667, 0.2236], ["Ga", 0.5, 0.5, 0.2236], ["Ga", 0.6667, 0.8333, 0.2236], ["Ga", 0.5, 0.0, 0.2236], ["Ga", 0.6667, 0.3333, 0.2236], ["Ga", 0.8333, 0.6667, 0.2236], ["Ga", 0.8333, 0.1667, 0.2236], ["N", 0.1667, 0.6667, 0.2374], ["N", 0.3333, 1.0, 0.2374], ["N", 0.1667, 0.1667, 0.2374], ["N", 0.3333, 0.5, 0.2374], ["N", 0.5, 0.8333, 0.2374], ["N", 0.5, 0.3333, 0.2374], ["N", 0.6667, 0.6667, 0.2374], ["N", 0.8333, 1.0, 0.2374], ["N", 0.6667, 0.1667, 0.2374], ["N", 0.8333, 0.5, 0.2374], ["N", 0.0, 0.8333, 0.2374], ["N", 1.0, 0.3333, 0.2374], ["H", 0.3333, 1.0, 0.2594], ["H", 0.1667, 0.1667, 0.2594], ["H", 0.3333, 0.5, 0.2594], ["H", 0.5, 0.8333, 0.2594], ["H", 0.6667, 0.6667, 0.2594], ["H", 0.6667, 0.1667, 0.2594], ["H", 0.8333, 0.5, 0.2594], ["H", 0.0, 0.8333, 0.2594], ["H", 1.0, 0.3333, 0.2594], ["O", 0.7423, 0.9122, 0.865], ["Sn", 0.7479, 0.7842, 0.7368], ["O", 0.6968, 0.5396, 0.6902], ["Sn", 0.6763, 0.0055, 0.8913], ["O", 0.2818, 0.9867, 0.8293], ["O", 0.4712, 0.0998, 0.6911], ["O", 0.2857, 0.9672, 0.7479], ["O", 0.4584, 0.8303, 0.7469], ["O", 0.9403, 0.0126, 0.7994], ["O", 0.8575, 0.4905, 0.9143], ["O", 0.2833, 0.1261, 0.6445], ["O", 0.3624, 0.4445, 0.8977], ["O", 0.9384, 0.8122, 0.7318], ["O", 0.3664, 0.6983, 0.9599], ["Ti", 0.6145, 0.9829, 0.7759], ["O", 0.8405, 0.6544, 0.9551], ["O", 0.0885, 0.056, 0.8608], ["Ti", 0.3153, 0.495, 0.6646], ["O", 0.6865, 0.8179, 0.6435], ["Sn", 0.9363, 0.1343, 0.7672], ["O", 0.6741, 0.8273, 0.9632], ["O", 0.6214, 0.2628, 0.8207], ["O", 0.1804, 0.7027, 0.9133], ["O", 0.6904, 0.1721, 0.9153], ["O", 0.7575, 0.7301, 0.7818], ["Ti", 0.6781, 0.41, 0.7973], ["Ti", 0.134, 0.6504, 0.6708], ["O", 0.6595, 0.0191, 0.6883], ["O", 0.9549, 0.2746, 0.7372], ["Ti", 0.5619, 0.6312, 0.7958], ["O", 0.9903, 0.5325, 0.643], ["O", 0.7761, 0.1202, 0.6429], ["Sn", 0.1458, 0.3978, 0.7253], ["O", 0.4807, 0.5221, 0.9604], ["O", 0.5586, 0.0392, 0.8626], ["O", 0.3033, 0.381, 0.7481], ["Ti", 0.3069, 0.9884, 0.6661], ["O", 0.8676, 0.0194, 0.9117], ["O", 0.6409, 0.4685, 0.873], ["Sn", 0.9146, 0.9126, 0.8799], ["O", 0.1826, 0.3284, 0.9596], ["O", 0.4857, 0.5273, 0.6421], ["O", 0.9934, 0.5017, 0.9601], ["O", 0.2162, 0.574, 0.7477], ["O", 0.696, 0.3301, 0.6433], ["O", 0.5531, 0.7962, 0.7921], ["Ti", 0.4881, 0.0994, 0.8358], ["Sn", 0.4226, 0.9502, 0.7213], ["Sn", 0.4428, 0.4136, 0.8624], ["O", 0.51, 0.3263, 0.7265], ["O", 0.9762, 0.0149, 0.6431], ["Sn", 0.1321, 0.1485, 0.6701], ["O", 0.5306, 0.4374, 0.7919], ["O", 0.7542, 0.3181, 0.6922], ["O", 0.7571, 0.4054, 0.7636], ["O", 0.0466, 0.8773, 0.9136], ["O", 0.2581, 0.162, 0.7966], ["O", 0.9494, 0.1006, 0.6903], ["Ti", 0.644, 0.1487, 0.6659], ["O", 0.5653, 0.6103, 0.7456], ["Ti", 0.3426, 0.6838, 0.7727], ["O", 0.177, 0.5191, 0.6891], ["Ti", 0.1778, 0.0122, 0.9343], ["Ti", 0.2336, 0.1327, 0.8366], ["O", 0.4798, 0.0333, 0.642], ["Ti", 0.2707, 0.9238, 0.7903], ["O", 0.785, 0.6244, 0.6429], ["O", 0.186, 0.169, 0.9175], ["O", 0.8941, 0.8097, 0.8388], ["O", 0.077, 0.092, 0.745], ["O", 0.872, 0.1949, 0.9621], ["O", 0.7585, 0.9592, 0.75], ["Ti", 0.8633, 0.3362, 0.9348], ["Sn", 0.6683, 0.2914, 0.7302], ["O", 0.6922, 0.3102, 0.962], ["Ti", 0.7557, 0.6255, 0.8484], ["Sn", 0.3457, 0.841, 0.9346], ["Ti", 0.4541, 0.4497, 0.7237], ["O", 0.1896, 0.328, 0.6432], ["O", 0.8413, 0.7011, 0.8857], ["Sn", 0.7075, 0.5438, 0.9143], ["O", 0.4061, 0.2094, 0.8567], ["O", 0.042, 0.0262, 0.9615], ["Sn", 0.0112, 0.1691, 0.937], ["O", 0.4772, 0.0091, 0.7982], ["O", 0.2815, 0.8291, 0.691], ["O", 0.2926, 0.6279, 0.6436], ["O", 0.5801, 0.6041, 0.8364], ["O", 0.5334, 0.3511, 0.9228], ["O", 0.2485, 0.3312, 0.6951], ["O", 0.4679, 0.5709, 0.6916], ["Ti", 0.1098, 0.9607, 0.7348], ["O", 0.1808, 0.018, 0.6941], ["O", 0.7685, 0.1228, 0.7889], ["Ti", 0.6477, 0.6499, 0.6672], ["Ti", 0.7947, 0.9853, 0.6709], ["O", 0.0845, 0.8768, 0.7826], ["Sn", 0.3522, 0.3523, 0.9351], ["Ti", 0.2747, 0.3353, 0.7911], ["O", 0.5921, 0.0976, 0.7437], ["Ti", 0.8152, 0.4988, 0.6688], ["O", 0.3496, 0.0205, 0.9185], ["O", 0.4875, 0.0009, 0.962], ["O", 0.9806, 0.6109, 0.6906], ["Ti", 0.5404, 0.714, 0.9403], ["O", 0.1025, 0.2947, 0.7881], ["O", 0.8078, 0.5502, 0.8205], ["Sn", 0.0141, 0.6707, 0.9345], ["O", 0.9848, 0.3143, 0.9149], ["O", 0.184, 0.8265, 0.6439], ["O", 0.285, 0.3354, 0.8345], ["O", 0.3671, 0.5468, 0.7934], ["Sn", 0.5282, 0.1748, 0.9377], ["O", 0.6221, 0.6626, 0.9144], ["O", 0.3544, 0.1837, 0.9608], ["O", 0.5175, 0.8493, 0.9152], ["Ti", 0.9246, 0.8509, 0.8002], ["O", 0.25, 0.7539, 0.7927], ["O", 0.1712, 0.8438, 0.9605], ["O", 0.7324, 0.8066, 0.6936]]}, "structure_after_r2scan": {"lattice_angstrom": [[9.567, 5.524, 0.0], [-9.567, 5.524, 0.0], [0.0, 0.0, 46.452]], "sites_fractional": [["Ga", 0.9957, 0.4995, 0.6044], ["Ga", 0.1631, 0.8283, 0.6043], ["Ga", 0.9929, 0.9971, 0.6043], ["Ga", 0.1634, 0.3289, 0.603], ["Ga", 0.3264, 0.6606, 0.6042], ["Ga", 0.3237, 0.1599, 0.6048], ["Ga", 0.4953, 0.4991, 0.6029], ["Ga", 0.6645, 0.8289, 0.6046], ["Ga", 0.4938, 0.9999, 0.6027], ["Ga", 0.6656, 0.3313, 0.6041], ["Ga", 0.826, 0.6606, 0.604], ["Ga", 0.8236, 0.1584, 0.6047], ["N", 0.163, 0.6635, 0.5898], ["N", 0.3259, 0.9964, 0.5896], ["N", 0.1609, 0.162, 0.5896], ["N", 0.3282, 0.4968, 0.5892], ["N", 0.4956, 0.8304, 0.592], ["N", 0.4946, 0.3286, 0.592], ["N", 0.6628, 0.6637, 0.5894], ["N", 0.827, 0.9961, 0.5898], ["N", 0.6625, 0.1644, 0.5894], ["N", 0.8297, 0.4973, 0.5896], ["N", 0.9952, 0.8291, 0.5917], ["N", 0.9934, 0.3288, 0.5921], ["Ga", 0.1663, 0.6665, 0.5482], ["Ga", 0.3321, 0.9996, 0.548], ["Ga", 0.1661, 0.1659, 0.5481], ["Ga", 0.3327, 0.4998, 0.5478], ["Ga", 0.4997, 0.8328, 0.5489], ["Ga", 0.4992, 0.3323, 0.5489], ["Ga", 0.6667, 0.6667, 0.5479], ["Ga", 0.8326, 0.9997, 0.5482], ["Ga", 0.6666, 0.1667, 0.548], ["Ga", 0.833, 0.4999, 0.5481], ["Ga", 0.9995, 0.8328, 0.5489], ["Ga", 0.9988, 0.3327, 0.5489], ["N", 0.0, 0.5, 0.5343], ["N", 0.1667, 0.8333, 0.5343], ["N", 0.0, 0.0, 0.5343], ["N", 0.1667, 0.3333, 0.5343], ["N", 0.3333, 0.6667, 0.5343], ["N", 0.3333, 0.1667, 0.5343], ["N", 0.5, 0.5, 0.5343], ["N", 0.6667, 0.8333, 0.5343], ["N", 0.5, 0.0, 0.5343], ["N", 0.6667, 0.3333, 0.5343], ["N", 0.8333, 0.6667, 0.5343], ["N", 0.8333, 0.1667, 0.5343], ["Ga", 0.0, 0.5, 0.4922], ["Ga", 0.1667, 0.8333, 0.4922], ["Ga", 0.0, 0.0, 0.4922], ["Ga", 0.1667, 0.3333, 0.4922], ["Ga", 0.3333, 0.6667, 0.4922], ["Ga", 0.3333, 0.1667, 0.4922], ["Ga", 0.5, 0.5, 0.4922], ["Ga", 0.6667, 0.8333, 0.4922], ["Ga", 0.5, 0.0, 0.4922], ["Ga", 0.6667, 0.3333, 0.4922], ["Ga", 0.8333, 0.6667, 0.4922], ["Ga", 0.8333, 0.1667, 0.4922], ["N", 0.1667, 0.6667, 0.4784], ["N", 0.3333, 1.0, 0.4784], ["N", 0.1667, 0.1667, 0.4784], ["N", 0.3333, 0.5, 0.4784], ["N", 0.5, 0.8333, 0.4784], ["N", 0.5, 0.3333, 0.4784], ["N", 0.6667, 0.6667, 0.4784], ["N", 0.8333, 1.0, 0.4784], ["N", 0.6667, 0.1667, 0.4784], ["N", 0.8333, 0.5, 0.4784], ["N", 0.0, 0.8333, 0.4784], ["N", 1.0, 0.3333, 0.4784], ["Ga", 0.1667, 0.6667, 0.4363], ["Ga", 0.3333, 1.0, 0.4363], ["Ga", 0.1667, 0.1667, 0.4363], ["Ga", 0.3333, 0.5, 0.4363], ["Ga", 0.5, 0.8333, 0.4363], ["Ga", 0.5, 0.3333, 0.4363], ["Ga", 0.6667, 0.6667, 0.4363], ["Ga", 0.8333, 1.0, 0.4363], ["Ga", 0.6667, 0.1667, 0.4363], ["Ga", 0.8333, 0.5, 0.4363], ["Ga", 0.0, 0.8333, 0.4363], ["Ga", 1.0, 0.3333, 0.4363], ["N", 0.0, 0.5, 0.4225], ["N", 0.1667, 0.8333, 0.4225], ["N", 0.0, 0.0, 0.4225], ["N", 0.1667, 0.3333, 0.4225], ["N", 0.3333, 0.6667, 0.4225], ["N", 0.3333, 0.1667, 0.4225], ["N", 0.5, 0.5, 0.4225], ["N", 0.6667, 0.8333, 0.4225], ["N", 0.5, 0.0, 0.4225], ["N", 0.6667, 0.3333, 0.4225], ["N", 0.8333, 0.6667, 0.4225], ["N", 0.8333, 0.1667, 0.4225], ["Ga", 0.0, 0.5, 0.3804], ["Ga", 0.1667, 0.8333, 0.3804], ["Ga", 0.0, 0.0, 0.3804], ["Ga", 0.1667, 0.3333, 0.3804], ["Ga", 0.3333, 0.6667, 0.3804], ["Ga", 0.3333, 0.1667, 0.3804], ["Ga", 0.5, 0.5, 0.3804], ["Ga", 0.6667, 0.8333, 0.3804], ["Ga", 0.5, 0.0, 0.3804], ["Ga", 0.6667, 0.3333, 0.3804], ["Ga", 0.8333, 0.6667, 0.3804], ["Ga", 0.8333, 0.1667, 0.3804], ["N", 0.1667, 0.6667, 0.3666], ["N", 0.3333, 1.0, 0.3666], ["N", 0.1667, 0.1667, 0.3666], ["N", 0.3333, 0.5, 0.3666], ["N", 0.5, 0.8333, 0.3666], ["N", 0.5, 0.3333, 0.3666], ["N", 0.6667, 0.6667, 0.3666], ["N", 0.8333, 1.0, 0.3666], ["N", 0.6667, 0.1667, 0.3666], ["N", 0.8333, 0.5, 0.3666], ["N", 0.0, 0.8333, 0.3666], ["N", 1.0, 0.3333, 0.3666], ["H", 0.3333, 1.0, 0.3446], ["H", 0.1667, 0.1667, 0.3446], ["H", 0.3333, 0.5, 0.3446], ["H", 0.5, 0.8333, 0.3446], ["H", 0.6667, 0.6667, 0.3446], ["H", 0.6667, 0.1667, 0.3446], ["H", 0.8333, 0.5, 0.3446], ["H", 0.0, 0.8333, 0.3446], ["H", 1.0, 0.3333, 0.3446], ["Ga", 0.0052, 0.503, 0.9996], ["Ga", 0.1717, 0.8385, 0.0009], ["Ga", 0.0081, 0.0043, 0.0001], ["Ga", 0.1735, 0.3381, 0.9997], ["Ga", 0.3404, 0.6724, 0.9993], ["Ga", 0.3398, 0.1725, 0.0007], ["Ga", 0.5032, 0.506, 0.9999], ["Ga", 0.674, 0.8384, 0.0019], ["Ga", 0.505, 0.0026, 0.0015], ["Ga", 0.676, 0.3361, 0.0005], ["Ga", 0.8363, 0.6672, 0.9963], ["Ga", 0.8402, 0.1716, 0.0006], ["N", 0.1727, 0.6711, 0.013], ["N", 0.3375, 0.0047, 0.0143], ["N", 0.1738, 0.1722, 0.0143], ["N", 0.3369, 0.5052, 0.0138], ["N", 0.5055, 0.8368, 0.0146], ["N", 0.5083, 0.3402, 0.0131], ["N", 0.6733, 0.6683, 0.0131], ["N", 0.8418, 0.0053, 0.0139], ["N", 0.6722, 0.1679, 0.0146], ["N", 0.8391, 0.5053, 0.0133], ["N", 0.0009, 0.8331, 0.0127], ["N", 0.008, 0.3391, 0.014], ["Ga", 0.1675, 0.6668, 0.0555], ["Ga", 0.3337, 0.0007, 0.0562], ["Ga", 0.1675, 0.1677, 0.056], ["Ga", 0.3333, 0.5006, 0.0557], ["Ga", 0.5003, 0.8335, 0.0562], ["Ga", 0.5014, 0.3346, 0.0555], ["Ga", 0.6682, 0.6662, 0.0554], ["Ga", 0.8348, 0.0011, 0.0559], ["Ga", 0.6675, 0.1668, 0.0562], ["Ga", 0.8342, 0.5015, 0.0553], ["Ga", 0.999, 0.8325, 0.0553], ["Ga", 0.0015, 0.3345, 0.0558], ["N", 0.0, 0.5, 0.0697], ["N", 0.1667, 0.8333, 0.0697], ["N", 0.0, 0.0, 0.0697], ["N", 0.1667, 0.3333, 0.0697], ["N", 0.3333, 0.6667, 0.0697], ["N", 0.3333, 0.1667, 0.0697], ["N", 0.5, 0.5, 0.0697], ["N", 0.6667, 0.8333, 0.0697], ["N", 0.5, 0.0, 0.0697], ["N", 0.6667, 0.3333, 0.0697], ["N", 0.8333, 0.6667, 0.0697], ["N", 0.8333, 0.1667, 0.0697], ["Ga", 0.0, 0.5, 0.1118], ["Ga", 0.1667, 0.8333, 0.1118], ["Ga", 0.0, 0.0, 0.1118], ["Ga", 0.1667, 0.3333, 0.1118], ["Ga", 0.3333, 0.6667, 0.1118], ["Ga", 0.3333, 0.1667, 0.1118], ["Ga", 0.5, 0.5, 0.1118], ["Ga", 0.6667, 0.8333, 0.1118], ["Ga", 0.5, 0.0, 0.1118], ["Ga", 0.6667, 0.3333, 0.1118], ["Ga", 0.8333, 0.6667, 0.1118], ["Ga", 0.8333, 0.1667, 0.1118], ["N", 0.1667, 0.6667, 0.1256], ["N", 0.3333, 1.0, 0.1256], ["N", 0.1667, 0.1667, 0.1256], ["N", 0.3333, 0.5, 0.1256], ["N", 0.5, 0.8333, 0.1256], ["N", 0.5, 0.3333, 0.1256], ["N", 0.6667, 0.6667, 0.1256], ["N", 0.8333, 1.0, 0.1256], ["N", 0.6667, 0.1667, 0.1256], ["N", 0.8333, 0.5, 0.1256], ["N", 0.0, 0.8333, 0.1256], ["N", 1.0, 0.3333, 0.1256], ["Ga", 0.1667, 0.6667, 0.1677], ["Ga", 0.3333, 1.0, 0.1677], ["Ga", 0.1667, 0.1667, 0.1677], ["Ga", 0.3333, 0.5, 0.1677], ["Ga", 0.5, 0.8333, 0.1677], ["Ga", 0.5, 0.3333, 0.1677], ["Ga", 0.6667, 0.6667, 0.1677], ["Ga", 0.8333, 1.0, 0.1677], ["Ga", 0.6667, 0.1667, 0.1677], ["Ga", 0.8333, 0.5, 0.1677], ["Ga", 0.0, 0.8333, 0.1677], ["Ga", 1.0, 0.3333, 0.1677], ["N", 0.0, 0.5, 0.1815], ["N", 0.1667, 0.8333, 0.1815], ["N", 0.0, 0.0, 0.1815], ["N", 0.1667, 0.3333, 0.1815], ["N", 0.3333, 0.6667, 0.1815], ["N", 0.3333, 0.1667, 0.1815], ["N", 0.5, 0.5, 0.1815], ["N", 0.6667, 0.8333, 0.1815], ["N", 0.5, 0.0, 0.1815], ["N", 0.6667, 0.3333, 0.1815], ["N", 0.8333, 0.6667, 0.1815], ["N", 0.8333, 0.1667, 0.1815], ["Ga", 0.0, 0.5, 0.2236], ["Ga", 0.1667, 0.8333, 0.2236], ["Ga", 0.0, 0.0, 0.2236], ["Ga", 0.1667, 0.3333, 0.2236], ["Ga", 0.3333, 0.6667, 0.2236], ["Ga", 0.3333, 0.1667, 0.2236], ["Ga", 0.5, 0.5, 0.2236], ["Ga", 0.6667, 0.8333, 0.2236], ["Ga", 0.5, 0.0, 0.2236], ["Ga", 0.6667, 0.3333, 0.2236], ["Ga", 0.8333, 0.6667, 0.2236], ["Ga", 0.8333, 0.1667, 0.2236], ["N", 0.1667, 0.6667, 0.2374], ["N", 0.3333, 1.0, 0.2374], ["N", 0.1667, 0.1667, 0.2374], ["N", 0.3333, 0.5, 0.2374], ["N", 0.5, 0.8333, 0.2374], ["N", 0.5, 0.3333, 0.2374], ["N", 0.6667, 0.6667, 0.2374], ["N", 0.8333, 1.0, 0.2374], ["N", 0.6667, 0.1667, 0.2374], ["N", 0.8333, 0.5, 0.2374], ["N", 0.0, 0.8333, 0.2374], ["N", 1.0, 0.3333, 0.2374], ["H", 0.3333, 1.0, 0.2594], ["H", 0.1667, 0.1667, 0.2594], ["H", 0.3333, 0.5, 0.2594], ["H", 0.5, 0.8333, 0.2594], ["H", 0.6667, 0.6667, 0.2594], ["H", 0.6667, 0.1667, 0.2594], ["H", 0.8333, 0.5, 0.2594], ["H", 0.0, 0.8333, 0.2594], ["H", 1.0, 0.3333, 0.2594], ["O", 0.7532, 0.9199, 0.864], ["Sn", 0.7728, 0.7962, 0.7364], ["O", 0.7024, 0.5424, 0.691], ["Sn", 0.6849, 0.0084, 0.8911], ["O", 0.2979, 0.9947, 0.827], ["O", 0.477, 0.1086, 0.6903], ["O", 0.3121, 0.9697, 0.746], ["O", 0.4845, 0.8375, 0.7458], ["O", 0.9668, 0.0232, 0.799], ["O", 0.8646, 0.4961, 0.914], ["O", 0.2802, 0.122, 0.6442], ["O", 0.3651, 0.4392, 0.8962], ["O", 0.957, 0.815, 0.7298], ["O", 0.3711, 0.702, 0.9597], ["Ti", 0.6354, 0.9912, 0.7755], ["O", 0.8455, 0.6578, 0.9549], ["O", 0.1033, 0.0619, 0.8595], ["Ti", 0.3158, 0.4872, 0.6643], ["O", 0.683, 0.815, 0.6439], ["Sn", 0.9566, 0.1421, 0.7665], ["O", 0.6801, 0.829, 0.9628], ["O", 0.6393, 0.2665, 0.8205], ["O", 0.1874, 0.7058, 0.9133], ["O", 0.6964, 0.1757, 0.9149], ["O", 0.7868, 0.7433, 0.7814], ["Ti", 0.7073, 0.4179, 0.7978], ["Ti", 0.1459, 0.6529, 0.6704], ["O", 0.6422, 0.0082, 0.6887], ["O", 0.9742, 0.2821, 0.7364], ["Ti", 0.5886, 0.6418, 0.7952], ["O", 0.9929, 0.5308, 0.6434], ["O", 0.7709, 0.1167, 0.6436], ["Sn", 0.1678, 0.4019, 0.7252], ["O", 0.4828, 0.5243, 0.9603], ["O", 0.5672, 0.0404, 0.8623], ["O", 0.3307, 0.3868, 0.7463], ["Ti", 0.3099, 0.9892, 0.6665], ["O", 0.8773, 0.0258, 0.9107], ["O", 0.6526, 0.4732, 0.8733], ["Sn", 0.9269, 0.9218, 0.8787], ["O", 0.1881, 0.3315, 0.9594], ["O", 0.4874, 0.5257, 0.642], ["O", 0.9985, 0.5056, 0.9599], ["O", 0.2409, 0.579, 0.747], ["O", 0.6947, 0.3297, 0.6434], ["O", 0.5768, 0.8049, 0.7916], ["Ti", 0.5018, 0.1038, 0.835], ["Sn", 0.4575, 0.957, 0.718], ["Sn", 0.4564, 0.4179, 0.8618], ["O", 0.5467, 0.3385, 0.7297], ["O", 0.9736, 0.0115, 0.6429], ["Sn", 0.1268, 0.141, 0.67], ["O", 0.5659, 0.4518, 0.7911], ["O", 0.7678, 0.3235, 0.6918], ["O", 0.7958, 0.4135, 0.7652], ["O", 0.0561, 0.88, 0.9132], ["O", 0.2795, 0.1734, 0.795], ["O", 0.942, 0.0907, 0.6903], ["Ti", 0.6419, 0.1558, 0.6647], ["O", 0.5912, 0.6243, 0.7463], ["Ti", 0.3676, 0.6921, 0.7714], ["O", 0.1885, 0.5226, 0.6893], ["Ti", 0.1835, 0.0155, 0.9342], ["Ti", 0.2501, 0.1387, 0.8348], ["O", 0.4814, 0.0387, 0.6412], ["Ti", 0.2952, 0.93, 0.7874], ["O", 0.7872, 0.6239, 0.6431], ["O", 0.1905, 0.1716, 0.9175], ["O", 0.9095, 0.8151, 0.8388], ["O", 0.0923, 0.0931, 0.7441], ["O", 0.8758, 0.1967, 0.9618], ["O", 0.7804, 0.9686, 0.7495], ["Ti", 0.8678, 0.3399, 0.9345], ["Sn", 0.7043, 0.3022, 0.7317], ["O", 0.6976, 0.313, 0.9618], ["Ti", 0.7708, 0.631, 0.8487], ["Sn", 0.3526, 0.8454, 0.9342], ["Ti", 0.4917, 0.463, 0.7247], ["O", 0.1902, 0.3254, 0.6425], ["O", 0.8464, 0.7099, 0.8864], ["Sn", 0.7147, 0.5503, 0.9147], ["O", 0.4209, 0.215, 0.8556], ["O", 0.0448, 0.028, 0.9611], ["Sn", 0.0167, 0.1729, 0.9371], ["O", 0.4964, 0.0151, 0.7974], ["O", 0.299, 0.8331, 0.6902], ["O", 0.292, 0.6225, 0.6434], ["O", 0.5974, 0.6102, 0.8362], ["O", 0.5406, 0.356, 0.9229], ["O", 0.2405, 0.3207, 0.6936], ["O", 0.471, 0.5597, 0.6922], ["Ti", 0.1288, 0.9624, 0.735], ["O", 0.1855, 0.016, 0.6934], ["O", 0.7902, 0.1305, 0.7886], ["Ti", 0.6492, 0.6467, 0.6673], ["Ti", 0.7851, 0.9796, 0.6715], ["O", 0.1073, 0.8873, 0.7801], ["Sn", 0.3581, 0.3555, 0.9346], ["Ti", 0.2963, 0.3457, 0.7894], ["O", 0.6156, 0.1051, 0.7434], ["Ti", 0.8263, 0.5039, 0.6693], ["O", 0.3558, 0.0242, 0.9182], ["O", 0.4926, 0.0046, 0.9618], ["O", 0.9904, 0.6156, 0.6903], ["Ti", 0.5442, 0.7164, 0.9404], ["O", 0.1249, 0.3072, 0.7857], ["O", 0.8303, 0.5567, 0.8221], ["Sn", 0.0211, 0.6746, 0.9345], ["O", 0.9904, 0.3185, 0.9151], ["O", 0.1883, 0.8245, 0.6441], ["O", 0.3048, 0.344, 0.8329], ["O", 0.3951, 0.5548, 0.7916], ["Sn", 0.5341, 0.1783, 0.9374], ["O", 0.6194, 0.6602, 0.9139], ["O", 0.3598, 0.1865, 0.9606], ["O", 0.5245, 0.8533, 0.9149], ["Ti", 0.9513, 0.8614, 0.8002], ["O", 0.2709, 0.7592, 0.7909], ["O", 0.1763, 0.8466, 0.9604], ["O", 0.7332, 0.805, 0.694]]}, "definitions": "The barrier for holes is the channel's valence edge less the insulator's, and that for electrons is the insulator's conduction edge less the channel's. By our own rule, the glass's valence edge passes over one filled level for every 20 anions, which in oxides usually puts it 0.2 to 0.7 eV under the highest, and with nitrogen can put it further. Its conduction edge passes over up to as many empty levels that are spread over fewer than ten atoms.", "run_times": ["r²SCAN and HSE06 on the channel's crystal (4 atoms): 11 s on 16 vCPUs (Intel Xeon).", "melt, quench and vibrations of the glass with PET-MAD, 6 runs (105 atoms): 1,969 to 2,118 s each on 4 vCPUs (AMD EPYC).", "r²SCAN relaxation of the glass in the DFT code, 6 runs (105 atoms): 303 to 502 s each on 16 vCPUs (Intel Xeon).", "levels of the glass in the DFT code, once with HSE06 and twice with dielectric-dependent PBE0, 6 runs (105 atoms): 465 to 864 s each on 16 vCPUs (Intel Xeon).", "melt and quench of the insulator on the channel with PET-MAD, 10 runs (288 atoms): 714 to 1,967 s each on 16 vCPUs (AMD EPYC, Intel Xeon).", "r²SCAN relaxation of the stack in the DFT code, 10 runs (378 atoms): 444 to 991 s each on 16 vCPUs (Intel Xeon)."]}